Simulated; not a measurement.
{"formula": "Sc3CrO6", "space_group": "R-3", "property": "the optical frequencies, with the atoms that move in each", "method": {"name": "lattice dynamics at Γ, starting from the crystal as relaxed in PBE+U (U = 2.8 eV on Cr)", "program": "our DFT code", "run_in": "PBE+U", "as_run": ["Our DFT code calculated the vibrations at Γ by perturbation theory in PBE+U, for the relaxed crystal, in its magnetic order."], "in_general": "The harmonic frequencies at the zone centre of the primitive cell are calculated in the ground state's own method and magnetic order, for a metal or an insulator. They leave out the longitudinal shift, anharmonicity and the rest of the zone, so they can't show that a crystal is stable. Against 15 or more crystals' measurements, r²SCAN's and HSE06's highest frequency was typically 2 or 3% off, more if soft. Our DFT code gives the force constants, or VASP the forces on displaced atoms, from which our own scripts take them. The scripts impose the crystal's symmetry and the acoustic sum rule, and find the modes."}, "notes": ["Our DFT code calculated the vibrations at Γ by perturbation theory in PBE+U, for the relaxed crystal, in its magnetic order."], "structure": {"cell": {"a": 8.83, "c": 10.314}, "sites": [["Sc", "18f", 0.0423, 0.2669, 0.2057], ["Cr", "3a", 0, 0, 0], ["Cr", "3b", 0, 0, 0.5], ["O", "18f", 0.0249, 0.2097, 0.4012], ["O", "18f", 0.0273, 0.1864, 0.8775]], "relaxed_in": "PBE+U (U = 2.8 eV on Cr)", "starting_structure": "a calculated one from the Alexandria database"}, "values": {"lowest_optical_vibration_at_Γ_in_cm⁻¹": 161, "highest_vibration_at_Γ_without_the_longitudinal_shift_in_cm⁻¹": 664}, "notes_on_the_results": {"notes": ["Optical vibrations at Γ in cm⁻¹, each with the element that has the largest share of its kinetic energy: 161 (×2, 58% Sc), 169 (54% Sc), 204 (92% Sc), 213 (×2, 42% Sc), 225 (×2, 91% Sc), 231 (67% Sc), 240 (94% Sc), 259 (×2, 53% O), 273 (60% Cr), 297 (×2, 49% O), 302 (67% O), 302 (×2, 63% O), 310 (×2, 44% Sc), 321 (56% O), 332 (73% O), 345 (×2, 54% O), 353 (×2, 69% O), 362 (91% O), 373 (×2, 68% Sc), 380 (89% O), 385 (×2, 63% O), 385 (67% O), 396 (61% O), 398 (×2, 83% O), 413 (×2, 59% O), 413 (83% O), 423 (98% O), 444 (×2, 76% O), 450 (62% O), 485 (×2, 95% O), 507 (×2, 90% O), 509 (72% O), 540 (×2, 99% O), 570 (96% O), 606 (×2, 91% O), 608 (×2, 97% O), 630 (96% O), 664 (98% O). In a polar crystal these are the transverse frequencies.", "Each element's frequency in cm⁻¹, if one of its atoms moved in every primitive cell, all in step, with the other atoms held, as a root mean square over sites and directions: Sc 292, Cr 329 and O 442. The root mean square of all the frequencies at Γ, with the three acoustic ones as zero, is 392 cm⁻¹."]}, "run_times": {"this_calculation": ["Our DFT code, PBE+U DFPT Γ-point phonons with their ground state (20 atoms, 81 k-points, spin-polarised): 3.7 min on 16 vCPUs (AMD EPYC)."]}}